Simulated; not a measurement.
{"material": "A free film of monoclinic (P2₁/c) Hf0.5Zr0.5O2 with (-111) faces, 5 layers of cations thick, at -3% biaxial strain, bare", "series": ["A free film of monoclinic (P2₁/c) Hf0.5Zr0.5O2 with (-111) faces, 5 layers of cations thick, bare. What changes is the strain.", "A free film of a compound in the phase monoclinic (P2₁/c) with (-111) faces, 5 layers of cations thick, at -3% biaxial strain, bare. What changes is the compound.", "A free film of Hf0.5Zr0.5O2 with faces that come from the fluorite cube's {111}, 5 layers of cations thick, at -3% biaxial strain, bare. What changes is the phase and its face."], "method": "Plane-wave PAW DFT in VASP 6.6.1, with static nuclei and a 600 eV cutoff, on a neutral periodic film of Zr10Hf10O40 with 14 Å of vacuum and a dipole correction. It was cut from the crystal's r²SCAN+rVV10 structure (indexed on a cell of 5.107, 5.209 and 5.268 Å at 90.0°, 99.2° and 90.0°), with a face of 6.524 × 7.076 Å at 63.6°. Hf and Zr fill alternate planes, which cross the film. Energies are on a 1×2 k-mesh that is shifted off Γ. Levels are on a 2×2 one with Γ, which can miss a band's edge, and so are HSE06's energies, as differences from r²SCAN+rVV10's. One-shot HSE06 is HSE06's energy and levels on r²SCAN+rVV10's orbitals, without self-consistency. There is no vibrational energy, substrate or electrode. The learned potential PET-MAD, with an electrostatic term of ours, relaxed 503 arrangements of a face on 1 cut between the layers of cations, with the inside held, and then 10 whole films. It also relaxed 3 starts made from the forms that like films take at another thickness or strain, in a smaller cell or in a like compound, or from its own with Hf and Zr exchanged. This film comes from such a start. With steps from PET-MAD, r²SCAN+rVV10 relaxed 2 structures, and this is the lowest that keeps the phase. The others ended +0.02 eV from it. No larger cell was searched, and no other phase unless this film or a like one fell into it. Every atom was free, with no symmetry. The other functionals' values are single points on that structure and on its crystal's. By our own marks, a film keeps its phase if at most a twentieth of its middle layers' bonds break, as few are new, and as vectors they lie within 0.42 Å of the crystal's on average. A bond that moves by over 1.2 Å counts as broken.", "known_errors": ["r²SCAN+rVV10's bare surface energies, as means over Wulff shapes, against 17 measured on oxides, nearly all by calorimetry on powders: 28% off on average (our mark is 25%), and 7 are too large in size; the changes between them are 79% off (mark 50%), and 37 of 49 go the right way. This missed our marks. The measurements disagree too: monoclinic ZrO2 has 3.45 J/m² by its heat of solution (Radha et al., 2009), and 1.93 by that of adsorbing water (Drazin and Castro, 2015).", "r²SCAN+rVV10's shifts of the outer atoms, against 18 from diffraction on TiO2, Al2O3, MgO and ZnO: 64% off on average (our mark is 40%), and 12 are too large in size; 16 of 18 have the right sign. This missed our marks.", "The crystals' ionisation energies in HSE06, one-shot or self-consistent, against 9 from photoemission on oxides and GaN: 7% off on average (our mark is 10%), and 3 are too large in size; the changes between them are 71% off (mark 50%), and 24 of 27 go the right way. This missed our marks.", "A search with twice the effort, from another seed, found a lower form, by over 0.02 J/m², in 0 of 40 bare films that keep their phase. The largest gain was 0.00 J/m², or 0% of their mean surface energy.", "The records give the forms so found, but a film with no such start may have missed as much.", "In PBEsol, Quantum ESPRESSO's energies for each area differ from VASP's by 1.1% on average, in 82 of our bare films.", "On average over the 306 of our bare Hf0.5Zr0.5O2 films that had both, one-shot HSE06 differs from self-consistent HSE06 by 0.2% in the energy for each area, +0.05 eV (+0.6%) in the ionisation energy and +0.13 eV (+2.4%) in the gap."], "thickness_at_the_crystal's_density_nm": 1.6, "r²SCAN+rVV10_phase": "Of the 50 bonds that its middle has as cut, it has broken 0, and it has made 0 new. As vectors they lie 0.23 Å from the crystal's. The coordination there is 6.7. So it keeps its phase.", "energies": {"about": "The film's energy over that of its crystal under the same strain, for the area of its two faces, so it's their mean.", "surface_energy_J_per_m2": {"r²SCAN+rVV10": 1.323, "r²SCAN": 1.057, "PBEsol": 1.011, "LDA": 1.268, "one-shot HSE06": 0.924, "spread_as_percent_of_the_main_value": 30}, "the_compound's_usual_phase": "monoclinic (P2₁/c)", "the_film's_energy_over_that_phase's_crystal_meV_per_cation": {"r²SCAN+rVV10": 432.7, "r²SCAN": 379.8, "PBEsol": 341.7, "LDA": 366.0, "one-shot HSE06": 334.6}, "its_own_crystal's_part_of_that_meV_per_cation": {"r²SCAN+rVV10": 91.1, "r²SCAN": 106.8, "PBEsol": 80.7, "LDA": 38.7, "one-shot HSE06": 96.2}}, "r²SCAN+rVV10_stress": {"about": "The film's stress beyond its crystal's, as the mean of its two faces. It's positive where a face would shrink, and x is along the cell's first axis.", "surface_stress_N_per_m": {"xx": 3.62, "yy": 5.55, "xy": 0.98}, "the_crystal's_own_GPa": {"xx": -13.83, "yy": -15.81, "xy": -1.9}}, "levels_eV": {"the_top's_vacuum_over_the_bottom's": {"r²SCAN+rVV10": 0.12, "r²SCAN": 0.12, "PBEsol": 0.11, "LDA": 0.11}, "about_the_edges": "Against the vacuum beside each face. The film's own edges are its last filled and first empty levels, wherever in the film they lie. The crystal's edges are those of the bulk, placed by the mean potential at the middle layers' cations, so they leave out surface states and confinement.", "the_film's_own_edges": {"r²SCAN+rVV10": {"top": {"ionisation_energy": 7.23, "electron_affinity": 3.01}, "bottom": {"ionisation_energy": 7.11, "electron_affinity": 2.89}, "gap": 4.22}, "one-shot HSE06": {"top": {"ionisation_energy": 7.98, "electron_affinity": 2.55}, "bottom": {"ionisation_energy": 7.86, "electron_affinity": 2.43}, "gap": 5.43}}, "the_crystal's_edges": {"r²SCAN+rVV10": {"top": {"ionisation_energy": 7.66, "electron_affinity": 3.19}, "bottom": {"ionisation_energy": 7.54, "electron_affinity": 3.07}, "gap": 4.47}, "one-shot HSE06": {"top": {"ionisation_energy": 8.4, "electron_affinity": 2.75}, "bottom": {"ionisation_energy": 8.28, "electron_affinity": 2.63}, "gap": 5.65}}}, "r²SCAN+rVV10_structure": {"about": "Coordinations are Hoppe's effective ones, with their weighted bond lengths. An anion's charge is Bader's, with its hydrogens'. A face's anions are those down to 1.2 Å under its outer layer of cations.", "space_group_within_0.05_A": "P1", "its_cut_leaves_two_like_faces": true, "the_crystal": {"coordination": 6.8, "bond_A": 2.112, "bader_charge_e": 2.65, "anions": ["4 O on 3 cations at 2.07 Å, -1.30 e", "4 O on 4 cations at 2.16 Å, -1.35 e"]}, "layers_of_cations_from_the_top": {"coordination": [5.9, 6.8, 6.7, 6.8, 5.9], "bond_A": [2.097, 2.112, 2.11, 2.111, 2.098], "bader_charge_e": [2.63, 2.66, 2.65, 2.66, 2.63]}, "spacings_between_them_A": [3.243, 3.248, 3.249, 3.245], "their_changes_from_the_crystal's_percent": [1.5, 1.6, 1.7, 1.5], "each_face's_anions_and_any_foreign_ones_inside": {"top": ["1 O on 2 cations at 1.97 Å, -1.20 e", "4 O on 3 cations at 2.11 Å, -1.32 e", "2 O on 4 cations at 2.17 Å, -1.36 e"], "bottom": ["1 O on 2 cations at 1.97 Å, -1.21 e", "4 O on 3 cations at 2.11 Å, -1.33 e", "2 O on 4 cations at 2.17 Å, -1.36 e"]}, "cell_A": [[6.524, 0.0, 0.0], [3.142, 6.34, 0.0], [0.0, 0.0, 29.5]], "fractional_positions": {"O": "0.7357 0.2577 0.7627; 0.1329 0.3707 0.7500; 0.6553 0.8787 0.7464; 0.1144 0.9033 0.7355; 0.3694 0.5285 0.7156; 0.7763 0.5538 0.6941; 0.3214 0.0797 0.6877; 0.7191 0.1476 0.6786; 0.0404 0.6678 0.6528; 0.4252 0.7447 0.6410; 0.9726 0.2684 0.6345; 0.3888 0.3010 0.6143; 0.6611 0.9103 0.6069; 0.0671 0.9440 0.5848; 0.6247 0.4668 0.5794; 0.0073 0.5467 0.5680; 0.3351 0.0472 0.5418; 0.7171 0.1315 0.5312; 0.2712 0.6540 0.5248; 0.6820 0.6842 0.5035; 0.9562 0.2970 0.4962; 0.3597 0.3316 0.4750; 0.9198 0.8514 0.4694; 0.2987 0.9324 0.4577; 0.6265 0.4328 0.4318; 0.0117 0.5166 0.4212; 0.5637 0.0414 0.4148; 0.9768 0.0709 0.3927; 0.2495 0.6804 0.3855; 0.6576 0.7171 0.3652; 0.2118 0.2379 0.3595; 0.5931 0.3121 0.3473; 0.9143 0.8308 0.3207; 0.3139 0.9030 0.3123; 0.8551 0.4317 0.3060; 0.2684 0.4514 0.2840; 0.5263 0.0762 0.2654; 0.9688 0.1087 0.2538; 0.5053 0.6100 0.2504; 0.8963 0.7181 0.2373", "Hf": "0.4938 0.2141 0.7312; 0.4482 0.7752 0.7120; 0.7884 0.5998 0.6221; 0.7420 0.1565 0.6086; 0.0780 0.9900 0.5121; 0.0336 0.5450 0.4979; 0.3699 0.3754 0.4027; 0.3316 0.9254 0.3876; 0.6705 0.7615 0.2863; 0.6251 0.3140 0.2791", "Zr": "0.0094 0.6692 0.7218; 0.9592 0.2214 0.7149; 0.3026 0.0588 0.6122; 0.2636 0.6075 0.5974; 0.6017 0.4381 0.5021; 0.5561 0.9925 0.4877; 0.8937 0.8267 0.3910; 0.8461 0.3829 0.3781; 0.1855 0.2079 0.2872; 0.1364 0.7664 0.2668"}}, "run_times": ["a crystal's r²SCAN+rVV10 relaxation in VASP, with steps from PET-MAD, 5 runs (12 to 24 atoms): 246 to 776 s each on 16 vCPUs (AMD EPYC, Intel Xeon).", "a crystal's r²SCAN+rVV10 relaxation in VASP, with steps from PET-MAD (12 atoms): 1,123 s on 8 vCPUs (AMD EPYC).", "a search of the faces with the learned potential PET-MAD, 2 runs (60 atoms): 247 to 404 s each on 16 vCPUs (AMD EPYC, Intel Xeon).", "a film's r²SCAN+rVV10 relaxation in VASP, with steps from PET-MAD, 2 runs (60 atoms): 639 to 676 s each on 16 vCPUs (AMD EPYC, Intel Xeon).", "relaxations with the learned potential PET-MAD (60 atoms): 48 s on 8 vCPUs (Intel Xeon).", "a film's single points in VASP, in r²SCAN+rVV10, r²SCAN, PBEsol and the LDA, with Bader's charges by critic2 (60 atoms): 803 s on 16 vCPUs (Intel Xeon).", "a film's one-shot HSE06 single point in VASP, after one in r²SCAN+rVV10 (60 atoms): 1,069 s on 16 vCPUs (Intel Xeon).", "a crystal's single points in VASP, in r²SCAN+rVV10, r²SCAN, PBEsol and the LDA, with Bader's charges by critic2, 2 runs (12 atoms): 182 to 233 s each on 8 vCPUs (AMD EPYC).", "a crystal's one-shot HSE06 single point in VASP, after one in r²SCAN+rVV10, 3 runs (12 atoms): 210 to 305 s each on 8 vCPUs (AMD EPYC).", "a crystal's single points in VASP, in r²SCAN+rVV10, r²SCAN, PBEsol and the LDA, with Bader's charges by critic2 (12 atoms): 322 s on 16 vCPUs (AMD EPYC)."]}